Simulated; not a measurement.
{"formula": "Li2OsBr6", "space_group": "P-31m", "property": "electric field gradients and quadrupole couplings", "method": {"name": "r²SCAN+rVV10", "program": "dft", "known_error": "These runs use the DFT code's usual PAW data, as the ground state did."}, "notes": ["The gradients are for atoms at rest. Vzz is the tensor's principal value of largest size. A coupling is the size of eQVzz/h, for the isotope's tabulated quadrupole moment Q (Stone, IAEA, INDC(NDS)-0833, 2021).", "Spin–orbit coupling is left out, which can move the gradients at and beside Os. In our tests it moved some heavy elements' by next to nothing, and Bi's in Bi₂Se₃ by over half.", "We haven't compared a gradient at Os with measurement, so the known error doesn't cover it.", "The gradients are those of the magnetic state, whose order, uneven filling of the orbitals or slight distortion can give a site a gradient or an asymmetry that the structure's symmetry forbids. Where it makes a site's atoms differ, the largest is given. An NQR line leaves out the hyperfine field of that order, which would split it.", "The gradient at Os depends on how its open d shell is filled, which spin–orbit coupling, left out here, can change. In our tests on four salts of Fe with nearly degenerate d orbitals, the splittings were mostly 1.6 to 3 times too large.", "The remaining notes are on the crystal's structure and ground state.", "Without a U, the gap in r²SCAN+rVV10 of a compound with moments on an open d shell can be several times too narrow.", "The magnetic orders were compared without spin–orbit coupling, which is strong on Os, and can change which is lowest.", "r²SCAN+rVV10 can choose the wrong magnetic order, or give one to a crystal that really has none."], "caution": "Some of these results are doubtful; see the notes after them.", "values": {"sites": {"Li": {"Vzz_1e21_V_per_m2": 0.0}, "Os": {"Vzz_1e21_V_per_m2": -32.5, "asymmetry": 0.95, "Vzz_axis": "at 63° to its shortest bond (to Br)", "isotope": "189Os", "quadrupole_coupling_size_MHz": 675, "highest_NQR_line_MHz": 384}, "Br": {"Vzz_1e21_V_per_m2": 35.7, "asymmetry": 0.21, "isotope": "79Br", "quadrupole_coupling_size_MHz": 266, "highest_NQR_line_MHz": 134}}}, "structure": {"cell": {"a": 6.517, "c": 6.153}, "sites": [["Li", "2c", "1/3", "2/3", 0], ["Os", "1a", 0, 0, 0], ["Br", "6k", 0.312, 0, 0.2359]], "relaxed_in": "r²SCAN+rVV10", "starting_structure": "a calculated one, made by putting other elements into a structure from the Materials Project or the Crystallography Open Database and relaxing it with the learned potential PET-OMat"}, "ground_state": {"method": "r²SCAN+rVV10", "program": "dft", "energy_above_hull_meV_per_atom": 3, "magnetic_order": "antiferromagnetic"}, "notes_on_the_results": {"notes": ["By Löwdin's projections in the DFT code, Os's d orbitals hold 6.51 electrons, and dxy + dx²−y² − (dxz + dyz)/2 − dz² is −0.51, with z along the axis of Vzz. These counts move charge from anions to cations, so they compare only between sites with like neighbours, and to about 0.03 electron. A positive imbalance makes Vzz more positive, but uneven p orbitals, which aren't counted, often outweigh it.", "At Li, Vzz is under 0.005 in size, and is counted as zero.", "Where the asymmetry is near 1, Vzz's sign and axis say little.", "The remaining notes are on the crystal's structure and ground state.", "In its magnetic order, a distortion strains the crystal by up to 0.5% and shifts atoms by up to 0.01 Å, which is averaged out in the structure that is given.", "By the formula's charges, its Os has four 5d electrons, and in an octahedron spin–orbit coupling usually leaves such an ion with no moment (J = 0). So the real crystal may well have no moments on Os, and no order of them. In our tests K₂OsBr₆ and Ba₂YIrO₆ kept their moments even with the coupling, though both are really non-magnetic (Warzanowski et al., doi:10.1103/PhysRevB.108.125120, 2023; and Hammerath et al., arXiv:1707.06027, 2017)."]}, "run_times": {"this_property": ["r²SCAN+rVV10 single point with electric field gradients (18 atoms, 96 k-points, spin-polarised): 63 s on 4 vCPUs (Intel Xeon).", "r²SCAN+rVV10 single point (18 atoms, 96 k-points, spin-polarised): 83 s on 16 vCPUs (Intel Xeon).", "Together these used 26 vCPU-minutes."]}}